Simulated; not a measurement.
{"formula": "ScAlWO6", "space_group": "P-31c", "property": "Seebeck coefficient against doping and temperature", "of": {"carriers": "electrons"}, "method": {"name": "Boltzmann equation at a constant relaxation time, on r²SCAN's bands with spin–orbit coupling", "program": "The DFT code and BoltzTraP2 26.3.1", "known_error": "In our only tests with gaps over 1 eV in r²SCAN, on three oxides and TiCoSb, whose gaps reach 2.2 eV, it fell short of all 14 measured coefficients, typically by a third. Our checks add no k-points between the lines that a note describes, so a value can occasionally be off by several times what they show, above all where many bands cross near an edge, as in a supercell."}, "notes": ["Each mass is that of one parabolic band with as many electrons and the same conductivity or Seebeck coefficient.", "The values without an axis are for grains of all orientations side by side.", "While one sign of carrier conducts, the coefficient depends on how the relaxation time changes with energy, and not on its length. The second set of values has scattering in proportion to the density of states, which in doped crystals missed measurements by more, nearly always falling short, and sometimes had the wrong sign.", "The highest power factor is sought among the dopings of 10¹⁷ to 10²¹ per cm³ that give the coefficient the carriers' own sign, and leave the Fermi level within 0.5 eV of the gap.", "Doping only moves the Fermi level in the static crystal's bands, which is crude at 10²¹ per cm³. Phonon drag and polarons are left out, and whether the crystal can be so doped or so heated isn't calculated.", "The remaining notes are on the crystal's structure and ground state.", "In a wide-gap oxide of Ti, V, Nb, Ta, Mo or W, the gap in r²SCAN is typically 0 to 15% below the measured edge of absorption, by our tests."], "structure": {"cell": {"a": 4.943, "c": 9.129}, "sites": [["Sc", "2b", 0, 0, 0], ["Al", "2c", "1/3", "2/3", 0.25], ["W", "2d", "2/3", "1/3", 0.25], ["O", "12i", 0.0024, 0.3542, 0.1363]], "relaxed_in": "r²SCAN", "starting_structure": "a calculated one from the Alexandria database"}, "values": {"net_doping_per_cm3": [1e+18, 1e+19, 1e+20, 1e+21], "seebeck_coefficient_microvolt_per_K": {"300 K": [-610, -415, -237, -91], "600 K": [-724, -526, -330, -146], "900 K": [-773, -575, -377, -184]}, "seebeck_coefficient_with_scattering_by_density_of_states_microvolt_per_K": {"300 K": [-486, -291, -119, -30], "600 K": [-622, -424, -232, -70], "900 K": [-695, -497, -300, -115]}, "seebeck_coefficient_by_axis_microvolt_per_K": {"a": {"300 K": [-614, -418, -240, -92], "600 K": [-724, -526, -330, -145], "900 K": [-771, -573, -375, -180]}, "c": {"300 K": [-600, -405, -228, -88], "600 K": [-721, -523, -328, -148], "900 K": [-780, -582, -384, -194]}}, "conductivity_over_relaxation_time_1e18_per_ohm_m_s": {"300 K": [0.02, 0.19, 1.9, 15], "600 K": [0.013, 0.13, 1.3, 10], "900 K": [0.0085, 0.085, 0.83, 7.1]}, "conductivity_over_relaxation_time_by_axis_1e18_per_ohm_m_s": {"a": {"300 K": [0.023, 0.22, 2.2, 18], "600 K": [0.015, 0.15, 1.5, 12], "900 K": [0.0099, 0.099, 0.97, 8.3]}, "c": {"300 K": [0.014, 0.14, 1.3, 9.6], "600 K": [0.0086, 0.086, 0.84, 6.7], "900 K": [0.0056, 0.056, 0.55, 4.8]}}, "fermi_level_above_the_conduction_band_bottom_eV": {"300 K": [-0.1, -0.04, 0.02, 0.12], "600 K": [-0.3, -0.18, -0.06, 0.08], "900 K": [-0.53, -0.35, -0.17, 0.02]}, "conductivity_mass_in_electron_masses": {"300 K": [1.4, 1.4, 1.5, 1.9], "600 K": [2.1, 2.1, 2.2, 2.7], "900 K": [3.3, 3.3, 3.4, 3.9]}, "seebeck_mass_in_electron_masses": {"300 K": [2.5, 2.5, 2.8, 3.2], "600 K": [3.0, 3.0, 3.0, 2.9], "900 K": [2.9, 2.9, 2.9, 2.8]}, "highest_power_factor_over_relaxation_time_1e10_W_per_m_K2_s": {"300 K": 15, "600 K": 23, "900 K": 24}, "doping_at_that_power_factor_per_cm3": {"300 K": 5e+20, "600 K": 6e+20, "900 K": 9e+20}, "seebeck_coefficient_at_that_power_factor_microvolt_per_K": {"300 K": -137, "600 K": -181, "900 K": -193}, "gap_of_these_bands_eV": 3.23}, "ground_state": {"method": "r²SCAN", "program": "dft", "energy_above_hull_meV_per_atom": 44, "magnetic_order": "none"}, "notes_on_the_results": {"notes": ["The bands have a gap of 3.23 eV, against a gap of 3.32 eV without spin–orbit coupling.", "Within 0.3 eV of their bottom, the conduction bands have minima at Γ (one valley) and at M (3 valleys, 0.05 eV higher). Valleys with a barrier of under 15 meV between them count as one. Where two bands cross, the interpolation can make the crossing look like a valley.", "The sums count the calculated bands' states within 1.2 eV of the band edges, with BoltzTraP2's limit on the Fermi function's argument (fd._FD_XMAX) set to 60. For the second set, our script finds the mean squared velocity at each energy in bins of 0.005 meV, on up to eight randomly shifted k-meshes.", "BoltzTraP2 interpolated the bands from 378 k-points that symmetry leaves distinct, and misses further points near the edges by about 1 meV. The crystal's lattice planes lie up to 9.1 Å apart, so each k-point near a band edge was put on a line of 16 across the zone, at right angles to those planes. As a check, the sums were repeated with lines of half as many, and with a Fourier series that is smoother from one line to the next, each time with other random shifts. That changes the given tables of Seebeck coefficients and conductivities by 3% or less, with a coefficient's size taken as at least 86 μV/K and at most 500."]}, "run_times": {"this_property": ["r²SCAN+SOC single point with band energies, 3 runs (18 atoms, 75 k-points): from 8 s (bands at 6 k-points) to 49 s (bands at 128 k-points) on 16 vCPUs (Intel Xeon), summing to 76 s.", "r²SCAN+SOC single point with band energies (18 atoms, 75 k-points, bands at 247 k-points): 86 s on 16 vCPUs (Intel Xeon).", "BoltzTraP2, band interpolation and Boltzmann transport, 3 runs (18 atoms, 17 bands): from 31 s (202 irreducible k-points) to 39 s (378 irreducible k-points) on 4 vCPUs (AMD EPYC), summing to 1.8 min.", "BoltzTraP2, band interpolation and search for valleys (18 atoms, 17 bands, 137 irreducible k-points): 3 s on 4 vCPUs (AMD EPYC).", "Together these used 50 vCPU-minutes."]}}